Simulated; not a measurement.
{"formula": "SrSn2As2", "space_group": "R-3m", "property": "Seebeck coefficient against doping and temperature", "of": {"carriers": "electrons"}, "method": {"name": "Boltzmann equation at a constant relaxation time, on r²SCAN's bands with spin–orbit coupling and without rVV10", "program": "The DFT code and BoltzTraP2 26.3.1", "known_error": "In our tests on six undoped semimetals at 300 K, it had the wrong sign in four, and missed the measured coefficients by 9 to 177 μV/K. In later tests with the DFT code on ScAs and WSi₂, whose bands overlap by over 1 eV, it had the right signs, and missed their small coefficients by up to 7 μV/K. In our tests on 18 doped crystals with gaps under 1 eV in r²SCAN, it missed 76 measured coefficients by 24 μV/K in the median, and nine in ten by under 100."}, "notes": ["BoltzTraP2 interpolated the bands from 448 k-points that symmetry leaves distinct, and misses further points near the edges by about 1 meV.", "Each mass is that of one parabolic band with as many electrons and the same conductivity or Seebeck coefficient. Those are of the electrons alone, and count the undoped crystal's own among them.", "The values without an axis are for grains of all orientations side by side.", "While one sign of carrier conducts, the coefficient depends on how the relaxation time changes with energy, and not on its length. The second set of values has scattering in proportion to the density of states, which in doped crystals missed measurements by more, nearly always falling short, and sometimes had the wrong sign.", "The highest power factor is sought among the dopings of 10¹⁷ to 10²¹ per cm³ that give the coefficient the carriers' own sign, and leave the Fermi level within 0.5 eV of the gap.", "Doping only moves the Fermi level in the static crystal's bands, which is crude at 10²¹ per cm³. Phonon drag and polarons are left out, and whether the crystal can be so doped or so heated isn't calculated."], "caution": "Some of these results are doubtful; see the notes after them.", "structure": {"cell": {"a": 4.225, "c": 26.698}, "sites": [["Sr", "3a", 0, 0, 0], ["Sn", "6c", 0, 0, 0.2088], ["As", "6c", 0, 0, 0.4072]], "relaxed_in": "r²SCAN+rVV10", "starting_structure": "a measured one from the Crystallography Open Database"}, "values": {"net_doping_per_cm3": [1e+18, 1e+19, 1e+20, 1e+21], "seebeck_coefficient_microvolt_per_K": {"300 K": [-134, -250, -152, -35], "600 K": [-93, -131, -200, -70], "900 K": [-73, -88, -175, -100]}, "seebeck_coefficient_with_scattering_by_density_of_states_microvolt_per_K": {"300 K": [22, -73, -96, -7], "600 K": [38, 18, -101, -24], "900 K": [40, 33, -42, -41]}, "seebeck_coefficient_by_axis_microvolt_per_K": {"a": {"300 K": [-175, -262, -151, -34], "600 K": [-120, -155, -202, -70], "900 K": [-93, -108, -184, -100]}, "c": {"300 K": [53, -157, -168, -38], "600 K": [27, -13, -185, -71], "900 K": [20, 5, -118, -100]}}, "conductivity_over_relaxation_time_1e18_per_ohm_m_s": {"300 K": [0.78, 1.3, 10, 85], "600 K": [3.9, 4.2, 11, 81], "900 K": [8.8, 9.0, 13, 76]}, "conductivity_over_relaxation_time_by_axis_1e18_per_ohm_m_s": {"a": {"300 K": [0.96, 1.8, 14, 110], "600 K": [4.8, 5.2, 14, 110], "900 K": [11, 11, 17, 100]}, "c": {"300 K": [0.42, 0.45, 3.2, 32], "600 K": [2.1, 2.1, 3.8, 31], "900 K": [4.7, 4.7, 5.3, 28]}}, "undoped_seebeck_coefficient_microvolt_per_K": {"300 K": -105, "600 K": -88, "900 K": -71}, "undoped_seebeck_coefficient_with_scattering_by_density_of_states_microvolt_per_K": {"300 K": 36, "600 K": 40, "900 K": 41}, "undoped_seebeck_coefficient_by_axis_microvolt_per_K": {"a": {"300 K": -148, "600 K": -115, "900 K": -91}, "c": {"300 K": 76, "600 K": 31, "900 K": 21}}, "undoped_conductivity_over_relaxation_time_1e18_per_ohm_m_s": {"300 K": 0.77, "600 K": 3.9, "900 K": 8.8}, "undoped_conductivity_over_relaxation_time_by_axis_1e18_per_ohm_m_s": {"a": {"300 K": 0.93, "600 K": 4.8, "900 K": 11}, "c": {"300 K": 0.44, "600 K": 2.1, "900 K": 4.7}}, "undoped_carriers_of_each_sign_per_cm3": {"300 K": 4e+18, "600 K": 2.2e+19, "900 K": 5.3e+19}, "fermi_level_above_the_conduction_band_bottom_eV": {"300 K": [-0.02, 0.0, 0.08, 0.3], "600 K": [-0.05, -0.04, 0.04, 0.28], "900 K": [-0.07, -0.06, 0.01, 0.26]}, "conductivity_mass_in_electron_masses": {"300 K": [0.27, 0.27, 0.27, 0.33], "600 K": [0.28, 0.28, 0.29, 0.35], "900 K": [0.31, 0.31, 0.31, 0.37]}, "seebeck_mass_in_electron_masses": {"300 K": [1.2, 1.2, 1.4, 1.2], "600 K": [1.3, 1.3, 1.3, 1.2], "900 K": [1.2, 1.2, 1.2, 1.2]}, "highest_power_factor_over_relaxation_time_1e10_W_per_m_K2_s": {"300 K": 24, "600 K": 53, "900 K": 83}, "doping_at_that_power_factor_per_cm3": {"300 K": 1e+20, "600 K": 3e+20, "900 K": 5e+20}, "seebeck_coefficient_at_that_power_factor_microvolt_per_K": {"300 K": -142, "600 K": -144, "900 K": -135}, "gap_of_these_bands_eV": 0.04}, "ground_state": {"method": "r²SCAN+rVV10", "program": "dft", "energy_above_hull_meV_per_atom": 0, "magnetic_order": "none"}, "notes_on_the_results": {"notes": ["The undoped crystal's own electrons and holes change the coefficient by 10 μV/K or more up to 10¹⁹ per cm³ at 300 K, up to 10²⁰ at 600 K and up to 10²⁰ at 900 K, and the second set's often at heavier doping and lower temperature too. Those values hang on the gap, and on giving electrons and holes the same relaxation time. r²SCAN usually makes a gap too narrow. HSE06 gives these bands a gap of 0.03 eV.", "The bands have a gap of 0.04 eV, against a gap or overlap of under 0.05 eV without spin–orbit coupling. A narrow gap or an overlap can change much with the method, and these results with it.", "Within 0.3 eV of their bottom, the conduction bands have minima at Γ (one valley) and at a point near k = (0.43, 0, 0.84) (6 valleys, 0.05 eV higher). Here k is in the reciprocal axes of the conventional cell. Valleys with a barrier of under 15 meV between them count as one.", "If the real crystal has a gap, even HSE06 may leave it too narrow or closed, since the structure was relaxed without one, which can move the bonds that set it.", "The undoped values hang on the gap, and the coefficient above all on the assumption that electrons and holes have the same relaxation time. At 300, 600 and 900 K the two sets disagree even in its sign, so the bands alone don't settle it.", "The remaining notes are on the crystal's structure and ground state.", "The ground state's bands, in r²SCAN+rVV10, touch or overlap only slightly, and that functional can close a real gap."]}, "run_times": {"this_property": ["r²SCAN single point, 2 runs (5 atoms): 5 s (100 k-points) and 11 s (722 k-points) on 4 vCPUs (AMD EPYC).", "r²SCAN single point with band energies, 3 runs (5 atoms, 392 k-points): from 10 s (bands at 3 k-points) to 23 s (bands at 180 k-points) on 4 vCPUs, summing to 46 s.", "r²SCAN single point with band energies (5 atoms, 392 k-points, bands at 610 k-points): 13 s on 16 vCPUs (AMD EPYC).", "r²SCAN+SOC single point with band energies, 4 runs (5 atoms, 400 k-points): from 13 s (bands at 42 k-points) to 29 s (bands at 243 k-points) on 16 vCPUs (AMD EPYC), summing to 75 s.", "BoltzTraP2, band interpolation and Boltzmann transport (5 atoms, 5 bands, 448 irreducible k-points): 26 s on 4 vCPUs (AMD EPYC).", "BoltzTraP2, band interpolation and search for valleys (5 atoms, 5 bands, 448 irreducible k-points): 22 s on 4 vCPUs (AMD EPYC).", "Together these used 31 vCPU-minutes."]}}